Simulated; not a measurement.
{"film": "amorphous In–Ga–Zn oxide (In:Ga:Zn = 1:2:1)", "defect": "an oxygen vacancy", "method": "Plane-wave PAW DFT in VASP 6.6.1, with the potentials In_d, Ga_d_GW, Zn, O and H, at 450 eV, in a periodic amorphous cell of about 72 metal atoms, made self-consistent at the one k-point (¼, ¼, ¼). Each run begins with a rough one in PBEsol, which in a charged cell gives a BRMIX warning, as it starts from neutral atoms. Every run is a single point at a structure that r²SCAN relaxed in our DFT code, in a cell that a learned potential had quenched. A defect's structure is a minimum from a search about one site. It needn't be the lowest there, nor its charge the stable one. The cell has one defect for about 100 O, and a uniform background cancels any charge. Its O are matched to the perfect film's by the least movement, which also names any vacant site, and a distance from the defect is from the nearest of that site and its H. r²SCAN and LAK are meta-GGAs, and HSE06 is a screened hybrid. A shift is a core electron's binding energy, as XPS sees it, less its element's mean in the perfect cell. An initial-state shift has no hole, and is that of the depth of r²SCAN's 1s level, for the metals too. A shift with the hole comes from the cost in total energy of taking an electron from one atom's O 1s, In 3d, Ga 2p or Zn 2p shell and out of the cell, while the valence electrons relax, without spin, and the atoms and the other core electrons are held. That cost less the 1s level's depth is set against its mean over eight O, or two atoms of that metal, drawn at random from the perfect cell, and the difference is added to the initial-state shift. A defect's cell is aligned with the perfect one on the levels of the half of the atoms that lie furthest from the defect. The atoms described are any hydroxyl's O, the nearest metal to any H on metal and, where electrons are trapped, the nearby metal or pair of metals whose spheres gain most s electrons in r²SCAN. Beside an H, those must also match the metals that hold the electrons in our DFT code. If that leaves no O or no metal, the most changed one is added, which is that within 4 Å whose 1s level the defect moves most, up or down. In, Ga and Zn count as bonded to O within 2.65, 2.35 and 2.5 Å, and to H within 2.45, 2.2 and 2.25, and H to O within 1.3.", "film's_making": "The film is modelled by 8 cubic, periodic and stoichiometric cells of 171 atoms, with no surface and no hydrogen of their own. A learned potential cooled each from a melt, at 10 K/ps from 1,900 to 700 K, at no pressure. r²SCAN relaxed the cells to zero pressure, though a cube keeps a shear stress of about 1 GPa, and aged them: it put a vacancy (neutral, and +2) or a proton at each O, or a hydride beside each metal atom, relaxed, undid that and relaxed again, and kept any form that was over 0.04 eV lower with no O–O or metal–metal bond. A wider search can still find lower ones. A sputtered or ALD film isn't made so, and its structure may differ.", "known_errors": "An initial-state shift can have the wrong sign beside a defect: in our first 450 or so defects, r²SCAN's hole added 0.4 to 1.0 eV at a hydroxyl, and took 0.3 to 1.0 eV from a metal with trapped electrons, 0.2 ± 0.1 from a hydride's metal and 0.1 ± 0.2 from an O beside a vacancy. Beside a charged defect that was alone, with no free carriers, the shifts would be roughly 0.2 eV higher for each positive charge and lower for each negative one, which can be 100% of them, and that isn't added. The few drawn atoms leave the zero of the shifts with a hole unsure by about 0.04 eV, or 8% of a shift of 0.5 eV. In five defects' cells, a cutoff of 600 eV or four k-points moved r²SCAN's shifts by at most 0.01 eV, or 2% of their mean size. Between gases, such shifts were within about 5% of those of PySCF with all electrons, though each metal had only two or three gases. No larger cell was tried, and no second code has repeated a film.", "lab_check": "Against hydroxyls' measured O 1s shifts in eight crystalline hydroxides and oxyhydroxides, r²SCAN's were 14% (0.16 eV) off on average, mostly too small, which passes our bar of 25%. LAK's and HSE06's were 12% off. In amorphous InGaZnO₄, ZnGa₂O₄ and ZnAl₂O₄, seven separations of O 1s from a metal's line, less the same in that metal's own oxide, were 92% (0.23 eV) off in r²SCAN, which misses that bar, though the sources themselves scatter by 0.1 to 0.3 eV. The shifts of metal–metal bonds in GaSe and InSe had the right sign and were 33% too small, but are too few for a test. No shift at a vacancy or a hydride was checked.", "series": "XPS shifts: oxygen vacancies in amorphous In–Ga–Zn oxide (In:Ga:Zn = 1:2:1)", "cell": {"name": "cell 2, site 80", "atoms_with_no_defect": "In18 Ga36 Zn18 O99", "side_Å": 12.88, "film's_density_g/cm³": 5.66}, "charge": "0", "metals_about_the_vacant_site_in_the_perfect_film": "InGa2", "atoms_within_4_Å_of_the_defect_or_described_below,_by_their_numbers_in_this_cell,_xyz_in_Å": "the vacant site: 0.00 0.00 0.00; In 1: 1.41 -0.63 0.16; Ga 42: 0.07 1.69 -0.43; Ga 39: -1.97 -0.61 -0.18; O 73: -1.38 0.83 -1.38; O 118: -1.39 -2.22 0.63; O 127: -2.30 0.33 1.41; O 108: 1.19 -2.65 -0.59; O 137: -0.87 2.85 0.72; O 117: 1.84 2.45 -0.17; O 103: 1.58 0.81 2.65; O 109: -2.10 -1.58 -2.00; O 131: 3.09 -0.63 -1.19; Ga 29: -0.41 -3.51 -0.28; O 154: 3.12 -1.03 1.43; O 166: -0.58 -1.45 3.34; O 89: -0.04 3.34 -1.67; Ga 40: -1.64 -0.23 -3.36; Zn 62: -2.36 -0.85 2.92; O 95: -3.86 -0.18 -0.67; In 13: -2.75 2.32 1.59; O 115: 2.37 1.43 -2.83", "atoms": [{"line": "O 1s of atom 127", "is": "the most changed O within 4 Å", "neighbours_(and_how_many_O_each_metal_has)": "Ga at 1.87 Å (5 O), Zn at 1.92 Å (4 O), In at 2.04 Å (5 O)", "from_the_defect_Å": 2.71, "in_the_perfect_film": "Ga at 1.88 Å (4 O), Zn at 2.01 Å (4 O), In at 2.16 Å (5 O), In at 2.49 Å (7 O)", "moved_from_there_Å": 0.47, "initial-state_shift_in_r²SCAN_eV": -0.66, "of_which_the_change_from_the_perfect_film_eV": -1.07, "shift_with_the_hole_eV": {"r²SCAN": -0.64, "LAK": -0.66, "HSE06": -0.69}}, {"line": "In 3d of atom 1", "is": "a metal with a share of the trapped electrons", "neighbours": "O at 2.16, 2.16 and 2.17 Å; nearest metal Ga at 2.75 Å", "from_the_defect_Å": 1.55, "in_the_perfect_film": "O at 2.06, 2.08, 2.09, 2.11 and 2.53 Å; nearest metal In at 3.05 Å", "moved_from_there_Å": 0.68, "s_electrons_gained_in_r²SCAN": 0.19, "initial-state_shift_in_r²SCAN_eV": -0.2, "of_which_the_change_from_the_perfect_film_eV": -0.25, "shift_with_the_hole_eV": {"r²SCAN": -0.75, "LAK": -0.75, "HSE06": -0.82}}, {"line": "Ga 2p of atom 42", "is": "a metal with a share of the trapped electrons", "neighbours": "O at 1.89, 1.94, 1.95 and 2.07 Å; nearest metal In at 2.75 Å", "from_the_defect_Å": 1.75, "in_the_perfect_film": "O at 1.85, 1.89, 1.91, 1.93 and 2.09 Å; nearest metal Ga at 2.85 Å", "moved_from_there_Å": 0.27, "s_electrons_gained_in_r²SCAN": 0.06, "initial-state_shift_in_r²SCAN_eV": 0.14, "of_which_the_change_from_the_perfect_film_eV": 0.2, "shift_with_the_hole_eV": {"r²SCAN": -0.41, "LAK": -0.46, "HSE06": -0.44}}], "other_atoms_within_4_Å": {"columns": "the atom (and its neighbours), its distance from the defect in Å, its initial-state shift in r²SCAN, and the change in that from the perfect film, in eV", "rows": ["Ga 39 (5 O, was 4 O) 2.06 -0.12 -0.23", "O 73 (InGa3, was In2Ga2) 2.12 0.03 0.15", "O 118 (Ga2, was InGa2) 2.70 -0.56 -0.56", "O 108 (In2Ga) 2.96 -0.61 -0.28", "O 137 (InGa2Zn, was InGa2) 3.07 -0.38 0.06", "O 117 (InGa2) 3.07 -0.10 -0.30", "O 103 (In2Ga) 3.19 -0.32 -0.20", "O 109 (InGa3) 3.30 -0.10 -0.05", "O 131 (In2Ga) 3.37 -0.70 -0.05", "Ga 29 (4 O) 3.54 -0.38 -0.25", "O 154 (In2Ga) 3.58 -0.58 -0.30", "O 166 (InGaZn) 3.68 -0.10 -0.04", "O 89 (InGa3) 3.73 0.05 0.12", "Ga 40 (5 O) 3.75 -0.27 0.03", "Zn 62 (4 O) 3.85 -0.52 -0.27", "O 95 (In2Ga2) 3.92 -0.20 0.16", "In 13 (5 O) 3.94 -0.19 -0.31", "O 115 (Ga2Zn) 3.96 -0.17 0.05"]}, "initial-state_shifts_in_r²SCAN_of_the_cell's_98_O": {"mean_change_from_the_perfect_film_of_the_14_within_4_Å_eV": -0.17, "greatest_eV": {"here": 0.81, "at_the_same_sites_in_the_perfect_film": 0.82}, "number_over_+0.8_eV": {"here": 1, "at_the_same_sites_in_the_perfect_film": 1}}, "mean_seconds_for_one_hole_on_16_vCPUs,_with_the_last_two_starting_from_r²SCAN's_orbitals": {"the start in PBEsol": 307, "r²SCAN": 463, "LAK": 611, "HSE06": 3304}, "run_times": ["r²SCAN ground state, with core levels and field gradients, in VASP, 2 runs (170 to 171 atoms): 745 to 955 s each on 16 vCPUs (AMD EPYC).", "single points with a core hole in r²SCAN, then LAK, then HSE06, in VASP, 3 runs (170 atoms): 3,970 to 5,588 s each on 16 vCPUs (AMD EPYC, Intel Xeon).", "LAK ground state, with core levels and field gradients, in VASP (170 atoms): 493 s on 16 vCPUs (AMD EPYC).", "HSE06 ground state, with core levels and field gradients, in VASP (170 atoms): 2,464 s on 16 vCPUs (AMD EPYC)."]}